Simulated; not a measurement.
{"property": "capture of carriers at a defect's level", "host": "α-Al₂O₃", "formula": "Al2O3", "space_group": "R-3c", "defect": "Si on a site of Al next to an interstitial O", "symbol": "Si_Al–O_i", "level": "(-2/-3)", "method": "Every value is calculated by DFT, and not measured, in our plane-wave PAW DFT code. Each is under its method's name: the screened hybrid HSE06; DD-r²SCAN, which is r²SCAN with a share of 1/ε∞ = 0.322 of unscreened exact exchange; the middle-range hybrid HISS; or plain r²SCAN, whose gap is too narrow. The cell has 190 sites, on r²SCAN's lattice, with one mean-value k-point and smooth cutoffs centred on 510 eV (HSE06 and HISS) and 540 eV (DD-r²SCAN and r²SCAN). Each charge's start came from a search of many sites, shapes and spins in r²SCAN and HSE06, on an earlier build. HSE06 relaxed those starts. To find two states that a downhill path joins, one charge's structure is then given the other charge and relaxed. Each method relaxed both states at those spins, and followed each along the line through the minima, with closed shells kept unpolarised. Lower electronic states were searched for at both minima's structures, and not at the other points. The points take a looser SCF tolerance than the default, which moved a test's energy by under 0.2 meV. Where the carrier leaves its orbital on the defect, the difference of the two curves is extended as a straight line. Levels have Kumagai and Oba's correction (Phys. Rev. B 89, 195205), and count from that method's own band edges. The ions beyond the cell are added, as a second vibration that a point charge displaces, to the relaxation energies, Huang–Rhys factors, light, barriers and cross-sections. Cross-sections follow Alkauskas, Yan and Van de Walle (Phys. Rev. B 90, 075202), on each method's anharmonic curves. All take HSE06's electron–phonon coupling with the bands within 26 meV of the edge, uncorrected for the cell's charge, and a point charge's Sommerfeld factor at HSE06's harmonic mean mass. That analysis is by our own code. There is no spin–orbit coupling, dispersion term, vibrational entropy or narrowing of the gap by vibrations.", "lab_check": {"result": "This kind missed most of the marks that were set before it was compared with measurements. Only its levels passed. The figures are HSE06's, mostly for Si, Ge and GaN, and no gate oxide or silicon nitride was checked.", "levels": "Passed in HSE06 and DD-r²SCAN, and missed in the other two. 55 of 57 were found, and missed by 0.13 eV on average (10% of the gap), and by up to 0.67. DD-r²SCAN's missed by 0.13, HISS's by 0.18 and r²SCAN's by 0.28. Differences within a host missed by 0.14 eV, which is 90% of their mean size, though those over 0.2 eV had the right sign in 93% of pairs. The only three in oxides (Ga₂O₃ and ZnO) were all about 0.4 eV too shallow (34 to 71% of their depth). HSE06's gaps of GaN and AlN are 8% too narrow, and the other hybrids' 5 to 16% too wide. Oxides' gaps may be further off.", "relaxation_energies": "Missed. 20 were too large by 0.17 eV on average (53% of the measured mean), as an offset and not a factor, and the other hybrids' were larger still. In GaN about 0.07 eV of that comes from how the measured ones are defined. Changes within a host were good to 28%, and those over 0.1 eV had the right sign in 96% of pairs. Ten phonon energies were 37% too low, largely as they leave out the ions beyond the cell.", "light": "Missed. All 16 energies were too low, by 0.45 eV on average (17%; DD-r²SCAN's missed by 12% and HISS's by 11%) and by up to 1.3 in ZnO, though changes over 0.2 eV within a host all had the right sign. Ten widths in GaN were within 11% on average, but their order was unreliable.", "cross_sections": "Missed badly. 30 of 44 got a value. The 16 that release under three times their relaxation energy were off by a median factor of 10, and by up to 10⁵. The other 14 were off by a median factor of about 6,000, and by up to 10¹⁰ or more, nearly all too low, as were all 7 at attractive centres.", "barriers": "Missed. The cross-sections' own had a value for only 11, which missed by 0.02 eV on average, or as much as their size. Of the 16 classical barriers on the curves, 8 were under 0.1 eV, and the rest were 0.12 to 2.3 eV. So a high barrier or a small cross-section here doesn't show that the real capture is slow."}, "known_error": "A random sample, of 69 levels of 25 defects, was repeated in HSE06 in a cell about twice as large, at one k-point. In gaps over 2 eV the levels moved by 0.3% of the gap on average, the relaxation energies by 1.5% of their mean and the barriers by 5% of theirs. In narrower gaps those were 1.3%, 7% and 27%, the last mostly in a few cases. Cross-sections typically moved under twofold, but at worst by over 10⁵ (in Ge). By the later, fuller set of those repeats, about one in nine distances between the minima, and one in seven Huang–Rhys factors, moved by 10% or more. Searching 26 crossings in all coordinates changed their barriers by about 20% of their mean, and lowered 5 by over 0.1 eV. In a small cell, VASP's HSE06 repeated 172 sums of the two relaxation energies to 0.3% of their mean in the wider gaps, and to 0.5% in the narrower. In one more it ended in another electronic state, and was 55% higher. A barrier that rests on an extended curve is rough. Searching 61 defects again, with three times the random moves, found a lower state at 7 of their 183 stable charges (4%).", "definitions": "Q is the mass-weighted distance along the straight line from the higher charge's minimum (x = 0) to the lower's (x = 1). A charge's relaxation energy is its energy at the other's structure above its own minimum. Its phonon energy is from the cell's curvature along Q about that minimum, and its Huang–Rhys factor counts the phonons in its relaxation. A barrier on the curves is the least classical energy at which the two states meet, with the carrier at its band's edge. Tunnelling or a crossing off the line can make a real activation energy far lower, and a repulsive centre's field adds to it. Marcus's is (released − λ)²/4λ, for the mean relaxation energy λ, where the two are within twofold. A capture is inverted if it releases more than the final charge's relaxation energy. Light's energies are vertical ones, between the level and that band's edge. They're given where they lie in the gap and both charges keep the carrier on the defect, and don't show that it glows. A width is at half height, for a Gaussian. It takes one vibration along the line for all those in the cell, and so is narrower than they would give wherever soft and stiff ones both take part. A cross-section is for direct capture by many phonons alone, into one final structure, and is the coefficient over √(3kT/m), with the density-of-states mass. It leaves out capture through excited or hydrogen-like states, other vibrations, Auger capture and light, so a real one can be far larger. The carrier is taken to be in its band, though many oxides trap holes by themselves. A host's atom between the sites, with an empty site beside it, has sometimes just swung aside by about 1 Å, with its bonds whole. A small v is a vacancy.", "notes_with_values_in_HSE06_unless_they_name_another_method": ["Some of these results are doubtful; see the notes after them."], "band_gap_eV": {"HSE06": 8.11, "DD-r²SCAN": 10.15, "HISS": 9.45, "r²SCAN": 7.15}, "level_above_valence_band_eV": {"HSE06": 7.48, "DD-r²SCAN": 8.8, "HISS": 8.31, "r²SCAN": 6.87}, "distance_between_the_minima_u½Å": {"HSE06": 2.03, "DD-r²SCAN": 2.26, "HISS": 2.26, "r²SCAN": 2.01}, "longest_move_of_an_atom_Å": {"HSE06": 0.26, "DD-r²SCAN": 0.31, "HISS": 0.31, "r²SCAN": 0.25}, "part_of_each_relaxation_energy_from_ions_beyond_the_cell_eV": 0.39, "states": [{"charge": -2, "net_spin_μB": 1, "structure_in_HSE06": "One O lies between the sites, with 4 Al at 1.86 to 2.01 Å and 3 O at 2.12 to 2.28 Å. One Si lies 0.64 Å from a 6-fold site of Al, with 4 O at 1.70 to 1.85 Å. One O lies between the sites, with 1 Si at 1.70 Å, 3 Al at 1.90 to 1.98 Å and 4 O at 2.12 to 2.46 Å. A 4-fold site of O is empty, 1.08 Å from the O, 2.82 Å from the Si and 1.13 Å from the O.", "relaxation_energy_eV": {"HSE06": 1.88, "DD-r²SCAN": 2.02, "HISS": 2.03, "r²SCAN": 1.84}, "phonon_energy_meV": {"HSE06": 59, "DD-r²SCAN": 57, "HISS": 57, "r²SCAN": 59}, "Huang_Rhys_factor": {"HSE06": 29.0, "DD-r²SCAN": 32.0, "HISS": 32.0, "r²SCAN": 28.0}}, {"charge": -3, "net_spin_μB": 0, "structure_in_HSE06": "One O lies between the sites, with 4 Al at 1.87 to 2.00 Å and 4 O at 2.14 to 2.44 Å. One Si lies 0.56 Å from a 6-fold site of Al, with 4 O at 1.75 to 2.14 Å. One O lies between the sites, with 1 Si at 1.75 Å, 3 Al at 1.88 to 2.00 Å and 3 O at 2.14 to 2.27 Å. A 4-fold site of O is empty, 1.06 Å from the O, 2.89 Å from the Si and 1.16 Å from the O.", "relaxation_is_a_rough_one_from_an_extended_curve_in": "r²SCAN", "relaxation_energy_eV": {"HSE06": 1.71, "DD-r²SCAN": 1.98, "HISS": 2.03, "r²SCAN": 1.61}, "phonon_energy_meV": {"HSE06": 55, "DD-r²SCAN": 52, "HISS": 53, "r²SCAN": 54}, "Huang_Rhys_factor": {"HSE06": 28.0, "DD-r²SCAN": 34.0, "HISS": 35.0, "r²SCAN": 26.0}}], "electron_capture": {"reaction": "Si_Al–O_i(-2) + e⁻ → Si_Al–O_i(-3)", "centre": "repulsive", "energy_released_eV": {"HSE06": 0.64, "DD-r²SCAN": 1.35, "HISS": 1.13, "r²SCAN": 0.29}, "barrier_on_the_curves_eV": {"DD-r²SCAN": 0.06}, "Marcus's_barrier_eV": {"HSE06": 0.19, "DD-r²SCAN": 0.05, "HISS": 0.1, "r²SCAN": 0.3}, "absorbed_light_that_frees_the_carrier_eV": {"HSE06": 2.52, "DD-r²SCAN": 3.37, "HISS": 3.17, "r²SCAN": 2.12}, "direct_multiphonon_cross_section_at_300_K_cm²": {"HSE06": 3.5e-20, "DD-r²SCAN": 5.1e-18, "HISS": 8.6e-19, "r²SCAN": 4.6e-22}, "its_range_among_the_hybrids_in_decades": 2.2, "in_HSE06": {"coupling_eV_per_u½Å": 0.17, "coupling_taken_at": "Si_Al–O_i(-3)", "Sommerfeld_factor_at_300_K": 0.00023, "coefficient_at_300_K_cm³_per_s": 6.5e-13, "cross_section_cm²": {"150 K": 6.3e-22, "450 K": 4e-19}, "its_activation_energy_near_300_K_eV": 0.16}}, "hole_capture": {"reaction": "Si_Al–O_i(-3) + h⁺ → Si_Al–O_i(-2)", "centre": "attractive", "energy_released_eV": {"HSE06": 7.48, "DD-r²SCAN": 8.8, "HISS": 8.31, "r²SCAN": 6.87}, "barrier_on_the_curves_eV": {"HSE06": "over 2.5", "DD-r²SCAN": "over 2.5", "HISS": "over 2.5", "r²SCAN": "over 2.5"}, "Marcus's_barrier_eV": {"HSE06": "over 2.5", "DD-r²SCAN": "over 2.5", "HISS": "over 2.5", "r²SCAN": "over 2.5"}, "emitted_light_eV": {"HSE06": 5.59, "DD-r²SCAN": 6.78, "HISS": 6.28, "r²SCAN": 5.03}, "its_width_at_0_K_eV": {"HSE06": 0.8, "DD-r²SCAN": 0.79, "HISS": 0.8, "r²SCAN": 0.79}, "doubts_on_the_cross_section": "In HSE06 the capture releases over three times its relaxation energy, where one vibration gives far too little, and other routes usually take over. An attractive centre often captures much faster through its hydrogen-like states.", "direct_multiphonon_cross_section_at_300_K_cm²": {"HSE06": "under 1e-24", "DD-r²SCAN": "under 1e-24", "HISS": "under 1e-24", "r²SCAN": "under 1e-24"}, "in_HSE06": {"coupling_eV_per_u½Å": 0.061, "coupling_taken_at": "Si_Al–O_i(-3)", "Sommerfeld_factor_at_300_K": 46.0}}, "agreement_between_methods": {"the_level_lies": {"in the gap's upper half": "HSE06, DD-r²SCAN, HISS and r²SCAN"}, "the_lower_barrier_on_the_curves_is": {"the electron's": "HSE06, DD-r²SCAN, HISS and r²SCAN"}, "the_electron's_capture_is": {"not inverted": "HSE06, DD-r²SCAN, HISS and r²SCAN"}, "the_hole's_capture_is": {"inverted": "HSE06, DD-r²SCAN, HISS and r²SCAN"}, "range_of_λ_among_the_hybrids_as_percent_of_its_mean": 12}, "atoms_in_HSE06": {"orbital_that_takes_the_carrier": "By Löwdin's projections at x = 0.5 and one k-point, which can make like atoms differ, it has 56% on Si1 (mostly s), 8% on O5 (mostly p), 6% on O4 (mostly p), 6% on O3 (mostly p) and 5% on O8 (mostly p), and 3% on the half of the atoms that is furthest from the defect.", "bonds_and_near_distances_that_change_most_Å_from_-2_to_-3": ["O5–Si1 1.853 → 2.139", "O4–Al1 2.267 → 2.065", "O3–Si1 1.757 → 1.955", "O3–Al8 1.968 → 1.856", "O9–Al6 2.126 → 2.234", "O3–Al7 2.088 → 1.980"], "columns": "atom | place at x = 0, in Å from the defect's middle | move to x = 1, in Å | moments at x = 0 and 1, in μB | Bader charges likewise", "nearest_atoms": ["Si1 | -0.55 0.87 -1.79 | 0.04 0.01 -0.08 | 0.47 0.00 | 2.54 1.76", "O1 | -0.24 0.12 -0.30 | -0.06 -0.02 -0.02 | 0.01 0.00 | -1.72 -1.73", "O2 | 0.69 -0.51 1.50 | 0.00 0.02 -0.02 | 0.00 0.00 | -1.71 -1.71", "Al1 | 1.66 -0.38 -0.08 | -0.01 0.04 -0.04 | 0.00 0.00 | 2.59 2.59", "Al2 | -0.57 0.93 1.38 | -0.02 -0.01 -0.05 | 0.00 0.00 | 2.59 2.59", "O3 | -1.33 2.41 -1.46 | -0.03 0.17 0.03 | 0.06 0.00 | -1.73 -1.73", "O4 | 1.20 1.09 -1.74 | 0.11 -0.06 0.11 | 0.08 0.00 | -1.72 -1.74", "O5 | -1.80 -0.49 -1.69 | -0.11 -0.23 0.04 | 0.09 0.00 | -1.73 -1.72", "Al3 | -0.56 -1.77 2.02 | -0.02 0.00 -0.02 | 0.00 0.00 | 2.58 2.58", "Al4 | -0.70 -1.73 -0.79 | -0.01 -0.01 -0.01 | 0.01 0.00 | 2.58 2.58", "Al5 | 1.59 -0.39 3.29 | -0.01 0.00 -0.03 | 0.00 0.00 | 2.59 2.59", "O6 | 1.03 -2.12 2.95 | -0.01 0.01 -0.01 | 0.00 0.00 | -1.73 -1.73", "O7 | 0.84 1.25 2.94 | 0.01 0.00 0.01 | 0.00 0.00 | -1.72 -1.72", "O8 | 0.21 -0.36 -3.89 | 0.07 -0.03 -0.09 | 0.08 0.00 | -1.70 -1.71", "Al6 | -3.02 -0.34 -3.01 | 0.04 0.01 0.00 | 0.01 0.00 | 2.59 2.59", "Al7 | -0.58 3.69 -2.93 | -0.01 -0.02 0.03 | 0.01 0.00 | 2.59 2.59", "Al8 | -0.62 3.77 -0.21 | -0.02 0.02 0.01 | 0.01 0.00 | 2.59 2.58", "O9 | -3.83 -1.67 -1.57 | -0.10 -0.06 0.01 | 0.01 0.00 | -1.72 -1.71"]}, "curves_in_HSE06": {"columns": "x | Q in u½Å | the cell's energy in eV above its own minimum, of Si_Al–O_i(-2) | of Si_Al–O_i(-3). Brackets mark a point that the curve leaves out, as one charge's electrons are changing their state there or before it, and a dash one that wasn't obtained.", "points": ["-1.15 | -2.34 | 2.520 | –", "-0.85 | -1.72 | 1.400 | (3.214)", "-0.57 | -1.16 | 0.617 | (2.559)", "-0.29 | -0.60 | 0.157 | (1.956)", "0.00 | 0.00 | 0.000 | 1.315", "0.25 | 0.51 | 0.103 | 0.793", "0.50 | 1.02 | 0.398 | 0.365", "0.75 | 1.53 | 0.864 | 0.092", "1.00 | 2.03 | 1.486 | 0.000", "1.31 | 2.66 | 2.448 | 0.141", "1.64 | 3.33 | 3.695 | 0.598", "1.98 | 4.02 | 5.210 | 1.397", "2.33 | 4.75 | 7.059 | 2.598"]}, "repeats": {"HSE06_in_80_sites_at_one_k_point": {"note": "An atom ended 0.7 Å from its start.", "level_above_valence_band_eV": 7.31, "distance_u½Å": 6.9, "relaxation_energies_eV": [2.32, 2.06], "barriers_eV": {"electron": 0.45, "hole": "over 2.5"}, "sum_of_that_cell's_own_two_relaxation_energies_at_those_structures_eV": {"HSE06 in our DFT code": 3.323, "HSE06 in VASP 6.6.1, at 600 eV": 3.32}}}, "host_crystal": {"primitive_cell_Å": ["-4.7596 0.0000 0.0000", "2.3798 -4.1219 0.0000", "-2.3798 1.3740 4.3321"], "supercell_matrix": [[-2, -3, -1], [0, 2, -1], [3, 0, -1]], "nearest_image_Å": 12.7, "means_over_directions_in_r²SCAN": {"optical_permittivity": 3.1, "static_permittivity": 10.1, "mean_longitudinal_optical_phonon_meV": 108}, "masses_of_one_band_and_valley_in_HSE06": {"electron": {"density_of_states": 0.38, "harmonic_mean": 0.38}, "hole": {"density_of_states": 2.1, "harmonic_mean": 0.9}}}, "notes_on_the_results": {"notes_with_values_in_HSE06_unless_they_name_another_method": ["Si_Al–O_i(-2) is never the lowest charge (a negative U), by at least 0.03 eV: -1 and -3 are equal at 7.32 eV from the valence band's edge.", "This Si_Al–O_i(-3) lies 0.19 eV above the lowest that was found at that charge, and so is metastable. The level between the two charges' lowest states is at 7.29 eV from the valence band's edge.", "In HSE06, DD-r²SCAN, HISS and r²SCAN the charge correction of Si_Al–O_i(-3) is large or fits poorly, so the level is less sure."]}, "run_times": ["HSE06 relaxation and search for lower electronic states in our DFT code, 4 runs (191 atoms): 20 to 27 s each on one H100.", "HSE06 in our DFT code: both charges' relaxations, the points of both curves, and the searches for lower electronic states, 2 runs (81 to 191 atoms): 91 to 150 s each on one H100.", "HSE06 relaxation of the perfect supercell, and band edges in the primitive cell, in our DFT code, 2 runs (80 to 190 atoms): 9 to 22 s each on one H200.", "HSE06 electron–phonon couplings with the band edges in our DFT code (191 atoms): 112 s on one H100.", "DD-r²SCAN in our DFT code: both charges' relaxations, the points of both curves, and the searches for lower electronic states (191 atoms): 179 s on one H100.", "DD-r²SCAN relaxation of the perfect supercell, and band edges in the primitive cell, in our DFT code (190 atoms): 14 s on one H200.", "HISS in our DFT code: both charges' relaxations, the points of both curves, and the searches for lower electronic states (191 atoms): 188 s on one H100.", "HISS relaxation of the perfect supercell, and band edges in the primitive cell, in our DFT code (190 atoms): 28 s on one H200.", "r²SCAN in our DFT code: both charges' relaxations, the points of both curves, and the searches for lower electronic states (191 atoms): 582 s on 32 vCPUs (Intel Xeon 6975P-C).", "r²SCAN relaxation of the perfect supercell, and band edges in the primitive cell, in our DFT code (190 atoms): 12 s on 32 vCPUs (AMD EPYC)."]}